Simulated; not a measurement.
{"formula": "K4Au6S5", "space_group": "P-62c", "property": "band gap under pressure", "method": {"name": "r²SCAN+rVV10, from cells of slightly less and more volume with the shape and atoms relaxed, at 0 K", "program": "dft", "known_error": "In our tests of r²SCAN on nine mostly stiff crystals without moments, the gap's dE/d ln V was on average 1.0 eV from the measured one and its dE/dP 7 meV per GPa, though a soft crystal's error per GPa can be many times that."}, "notes": ["The slopes leave out spin–orbit coupling, which can change them.", "The remaining notes are on the crystal's structure and ground state.", "The gap in r²SCAN+rVV10 is typically 20 to 30% too narrow, by our tests.", "With spin–orbit coupling a gap in r²SCAN+rVV10 is usually too narrow, so it needn't be nearer the real one than the gap without."], "caution": "The crystal's structure or ground state is in some doubt; see the notes after the results.", "values": {"gap_slope_with_pressure_meV_per_GPa": -42.9, "gap_slope_with_log_volume_eV": 1.16, "least_direct_gap_slope_with_log_volume_eV": 1.16, "hydrostatic_bulk_modulus_GPa": 27.0}, "structure": {"cell": {"a": 9.542, "c": 9.824}, "sites": [["K", "2a", 0, 0, 0], ["K", "6h", 0.0653, 0.4188, 0.25], ["Au", "12i", 0.1636, 0.717, 0.584], ["S", "4f", "1/3", "2/3", 0.0526], ["S", "6h", 0.2538, 0.2261, 0.25]], "relaxed_in": "r²SCAN+rVV10", "starting_structure": "a measured one from the Crystallography Open Database"}, "ground_state": {"method": "r²SCAN+rVV10", "program": "dft", "energy_above_hull_meV_per_atom": 0, "band_gap_eV": 1.71, "band_gap_with_spin_orbit_eV": 1.6, "magnetic_order": "none"}, "notes_on_the_results": {"notes": ["With 2% less and more volume (steps of 0.02 in ln V), and the shape and atoms relaxed, the pressure changes by +0.58 and −0.50 GPa, which is a bulk modulus of 27.0 GPa. Each 1% of volume changes a by 0.34% and c by 0.32%.", "The r²SCAN+rVV10 gap changes by −22 meV when squeezed and by +24 meV when stretched, so dE/d ln V is 1.16 eV and dE/dP is −42.9 meV per GPa.", "The gap stays direct, so the least direct gap has nearly the same slope.", "The remaining notes are on the crystal's structure and ground state.", "Learned potentials relaxed some other structures of this formula and put them higher, and DFT didn't calculate them, so one may still be lower.", "The ground state's band edges weren't searched for again with spin–orbit coupling, so its gap with that may be too wide."]}, "run_times": {"this_property": ["r²SCAN+rVV10 relaxation in a fixed cell, 5 runs (30 atoms, 4×4×4 k-mesh): from 36 s (3 steps) to 55 s (4 steps) on 16 vCPUs (AMD EPYC), summing to 3.7 min.", "r²SCAN+rVV10 single point with band energies, 3 runs (30 atoms, 3×3×3 k-mesh, bands at 24 k-points): 25 to 27 s each on 16 vCPUs (AMD EPYC), summing to 79 s.", "Together these used 80 vCPU-minutes."]}}